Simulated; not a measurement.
{"property": "capture of carriers at a defect's level", "host": "rutile TiO₂", "formula": "TiO2", "space_group": "P4_2/mnm", "defect": "Tc on a site of Ti", "symbol": "Tc_Ti", "level": "(+3/+2)", "series": ["Capture at the levels of Tc_Ti in rutile TiO₂", "Capture at the (+3/+2) level of Tc_Ti in rutile TiO₂, alone and with a neighbouring defect", "Capture at the (+3/+2) level of defects on a site of Ti in rutile TiO₂", "Capture at the (+3/+2) level of Tc on a cation's site, in several hosts"], "method": "Every value is calculated by DFT, and not measured, in our plane-wave PAW DFT code. Each is under its method's name: the screened hybrid HSE06; DD-r²SCAN, which is r²SCAN with a share of 1/ε∞ = 0.143 of unscreened exact exchange; the middle-range hybrid HISS; or plain r²SCAN, whose gap is too narrow. The cell has 144 sites, on r²SCAN's lattice, with one mean-value k-point and smooth cutoffs centred on 510 eV (HSE06 and HISS) and 540 eV (DD-r²SCAN and r²SCAN). Each charge's start came from a search of many sites, shapes and spins in r²SCAN and HSE06. HSE06 relaxed those starts. To find two states that a downhill path joins, one charge's structure is then given the other charge and relaxed. Each method relaxed both states at those spins, and followed each along the line through the minima, with closed shells kept unpolarised. Lower electronic states were searched for at both minima's structures, and not at the other points. The points take a looser SCF tolerance than the default, which moved a test's energy by under 0.2 meV. Where the carrier leaves its orbital on the defect, the difference of the two curves is extended as a straight line. Levels have Kumagai and Oba's correction (Phys. Rev. B 89, 195205), and count from that method's own band edges. The ions beyond the cell are added, as a second vibration that a point charge displaces, to the relaxation energies, Huang–Rhys factors, light, barriers and cross-sections. Cross-sections follow Alkauskas, Yan and Van de Walle (Phys. Rev. B 90, 075202), on each method's anharmonic curves. All take HSE06's electron–phonon coupling with the bands within 26 meV of the edge, uncorrected for the cell's charge, and a point charge's Sommerfeld factor at HSE06's harmonic mean mass. That analysis is by our own code. There is no spin–orbit coupling, dispersion term, vibrational entropy or narrowing of the gap by vibrations.", "lab_check": {"result": "This kind missed most of the marks that were set before it was compared with measurements. Only its levels passed. The figures are HSE06's, mostly for Si, Ge and GaN, and no gate oxide or silicon nitride was checked.", "levels": "Passed in HSE06 and DD-r²SCAN, and missed in the other two. 55 of 57 were found, and missed by 0.13 eV on average (10% of the gap), and by up to 0.67. DD-r²SCAN's missed by 0.13, HISS's by 0.18 and r²SCAN's by 0.28. Differences within a host missed by 0.14 eV, which is 90% of their mean size, though those over 0.2 eV had the right sign in 93% of pairs. The only three in oxides (Ga₂O₃ and ZnO) were all about 0.4 eV too shallow (34 to 71% of their depth). HSE06's gaps of GaN and AlN are 8% too narrow, and the other hybrids' 5 to 16% too wide. Oxides' gaps may be further off.", "relaxation_energies": "Missed. 20 were too large by 0.17 eV on average (53% of the measured mean), as an offset and not a factor, and the other hybrids' were larger still. In GaN about 0.07 eV of that comes from how the measured ones are defined. Changes within a host were good to 28%, and those over 0.1 eV had the right sign in 96% of pairs. Ten phonon energies were 37% too low, largely as they leave out the ions beyond the cell.", "light": "Missed. All 16 energies were too low, by 0.45 eV on average (17%; DD-r²SCAN's missed by 12% and HISS's by 11%) and by up to 1.3 in ZnO, though changes over 0.2 eV within a host all had the right sign. Ten widths in GaN were within 11% on average, but their order was unreliable.", "cross_sections": "Missed badly. 30 of 44 got a value. The 16 that release under three times their relaxation energy were off by a median factor of 10, and by up to 10⁵. The other 14 were off by a median factor of about 6,000, and by up to 10¹⁰ or more, nearly all too low, as were all 7 at attractive centres.", "barriers": "Missed. The cross-sections' own had a value for only 11, which missed by 0.02 eV on average, or as much as their size. Of the 16 classical barriers on the curves, 8 were under 0.1 eV, and the rest were 0.12 to 2.3 eV. So a high barrier or a small cross-section here doesn't show that the real capture is slow."}, "known_error": "A random sample, of 69 levels of 25 defects, was repeated in HSE06 in a cell about twice as large, at one k-point. In gaps over 2 eV the levels moved by 0.3% of the gap on average, the relaxation energies by 1.5% of their mean and the barriers by 5% of theirs. In narrower gaps those were 1.3%, 7% and 27%, the last mostly in a few cases. Cross-sections typically moved under twofold, but at worst by over 10⁵ (in Ge). By the later, fuller set of those repeats, about one in nine distances between the minima, and one in seven Huang–Rhys factors, moved by 10% or more. Searching 26 crossings in all coordinates changed their barriers by about 20% of their mean, and lowered 5 by over 0.1 eV. In a small cell, VASP's HSE06 repeated 172 sums of the two relaxation energies to 0.3% of their mean in the wider gaps, and to 0.5% in the narrower. In one more it ended in another electronic state, and was 55% higher. A barrier that rests on an extended curve is rough. Searching 47 defects again, with three times the random moves, found a state that was over 0.1 eV lower at 5 of their 154 stable charges (3%), all in oxides.", "definitions": "Q is the mass-weighted distance along the straight line from the higher charge's minimum (x = 0) to the lower's (x = 1). A charge's relaxation energy is its energy at the other's structure above its own minimum. Its phonon energy is from the cell's curvature along Q about that minimum, and its Huang–Rhys factor counts the phonons in its relaxation. A barrier on the curves is the least classical energy at which the two states meet, with the carrier at its band's edge. Tunnelling or a crossing off the line can make a real activation energy far lower, and a repulsive centre's field adds to it. Marcus's is (released − λ)²/4λ, for the mean relaxation energy λ, where the two are within twofold. A capture is inverted if it releases more than the final charge's relaxation energy. Light's energies are vertical ones, between the level and that band's edge. They're given where they lie in the gap and both charges keep the carrier on the defect, and don't show that it glows. A width is at half height, for a Gaussian. It takes one vibration along the line for all those in the cell, and so is narrower than they would give wherever soft and stiff ones both take part. A cross-section is for direct capture by many phonons alone, into one final structure, and is the coefficient over √(3kT/m), with the density-of-states mass. It leaves out capture through excited or hydrogen-like states, other vibrations, Auger capture and light, so a real one can be far larger. The carrier is taken to be in its band, though many oxides trap holes by themselves. A host's atom between the sites, with an empty site beside it, has sometimes just swung aside by about 1 Å, with its bonds whole. A small v is a vacancy.", "notes_with_values_in_HSE06_unless_they_name_another_method": ["This host has a very soft polar vibration, so its values depend more than most on the cell and the lattice.", "In this host HSE06 traps a hole with no defect, about 0.23 eV from its band's edge, and an electron about 0.21 eV from its own. So a defect binds one only by as much as its level is deeper than that."], "band_gap_eV": {"HSE06": 3.42, "DD-r²SCAN": 3.47, "HISS": 4.16, "r²SCAN": 2.22}, "level_above_valence_band_eV": {"HSE06": 1.05, "DD-r²SCAN": 1.07, "HISS": 1.11, "r²SCAN": 0.66}, "distance_between_the_minima_u½Å": {"HSE06": 1.45, "DD-r²SCAN": 1.39, "HISS": 1.48, "r²SCAN": 1.35}, "longest_move_of_an_atom_Å": {"HSE06": 0.1, "DD-r²SCAN": 0.09, "HISS": 0.1, "r²SCAN": 0.09}, "part_of_each_relaxation_energy_from_ions_beyond_the_cell_eV": 0.26, "states": [{"charge": 3, "net_spin_μB": 0, "structure_in_HSE06": "One Tc lies on a 6-fold site of Ti, with 6 O at 1.75 to 2.15 Å.", "relaxation_energy_eV": {"HSE06": 0.9, "DD-r²SCAN": 0.87, "HISS": 1.0, "r²SCAN": 0.75}, "phonon_energy_meV": {"HSE06": 52, "DD-r²SCAN": 53, "HISS": 55, "r²SCAN": 50}, "Huang_Rhys_factor": {"HSE06": 15.0, "DD-r²SCAN": 14.0, "HISS": 16.0, "r²SCAN": 13.0}}, {"charge": 2, "net_spin_μB": 1, "structure_in_HSE06": "One Tc lies on a 6-fold site of Ti, with 6 O at 1.73 to 2.13 Å.", "relaxation_energy_eV": {"HSE06": 0.92, "DD-r²SCAN": 0.9, "HISS": 1.02, "r²SCAN": 0.78}, "phonon_energy_meV": {"HSE06": 51, "DD-r²SCAN": 52, "HISS": 53, "r²SCAN": 48}, "Huang_Rhys_factor": {"HSE06": 16.0, "DD-r²SCAN": 15.0, "HISS": 17.0, "r²SCAN": 14.0}}], "electron_capture": {"reaction": "Tc_Ti(+3) + e⁻ → Tc_Ti(+2)", "centre": "attractive", "energy_released_eV": {"HSE06": 2.37, "DD-r²SCAN": 2.4, "HISS": 3.05, "r²SCAN": 1.56}, "Marcus's_barrier_eV": {"HSE06": 0.59, "DD-r²SCAN": 0.66, "HISS": 1.03, "r²SCAN": 0.2}, "emitted_light_eV": {"HSE06": 1.45, "DD-r²SCAN": 1.51, "HISS": 2.03, "r²SCAN": 0.77}, "its_width_at_0_K_eV": {"HSE06": 0.57, "DD-r²SCAN": 0.57, "HISS": 0.61, "r²SCAN": 0.53}, "absorbed_light_that_frees_the_carrier_eV": {"HSE06": 3.27, "DD-r²SCAN": 3.27, "HISS": 4.05}, "doubts_on_the_cross_section": "An attractive centre often captures much faster through its hydrogen-like states.", "direct_multiphonon_cross_section_at_300_K_cm²": {"HSE06": 1.1e-20, "DD-r²SCAN": 4.6e-21, "HISS": 1.1e-23, "r²SCAN": 8.5e-18}, "its_range_among_the_hybrids_in_decades": 3.0, "in_HSE06": {"coupling_eV_per_u½Å": 0.0082, "coupling_taken_at": "Tc_Ti(+2)", "Sommerfeld_factor_at_300_K": 1.5, "coefficient_at_300_K_cm³_per_s": 1.4e-13, "cross_section_cm²": {"150 K": 6.8e-21, "450 K": 3.4e-20}, "its_activation_energy_near_300_K_eV": 0.05}}, "hole_capture": {"reaction": "Tc_Ti(+2) + h⁺ → Tc_Ti(+3)", "centre": "repulsive", "energy_released_eV": {"HSE06": 1.05, "DD-r²SCAN": 1.07, "HISS": 1.11, "r²SCAN": 0.66}, "barrier_on_the_curves_eV": {"HSE06": 0.01, "DD-r²SCAN": 0.01, "HISS": 0.0, "r²SCAN": 0.0}, "Marcus's_barrier_eV": {"HSE06": 0.01, "DD-r²SCAN": 0.01, "HISS": 0.0, "r²SCAN": 0.0}, "emitted_light_eV": {"HSE06": 0.15, "DD-r²SCAN": 0.2, "HISS": 0.11}, "absorbed_light_that_frees_the_carrier_eV": {"HSE06": 1.97, "DD-r²SCAN": 1.96, "HISS": 2.12, "r²SCAN": 1.44}, "doubts_on_the_cross_section": "The coupling along the line is very weak, as it is where symmetry forbids it, so other vibrations, or a band just past the edge, may carry the capture.", "direct_multiphonon_cross_section_at_300_K_cm²": {"HSE06": 7.7e-20, "DD-r²SCAN": 6.5e-20, "HISS": 8.1e-20, "r²SCAN": 7.1e-20}, "its_range_among_the_hybrids_in_decades": 0.1, "in_HSE06": {"coupling_eV_per_u½Å": 0.0001, "coupling_taken_at": "Tc_Ti(+3)", "Sommerfeld_factor_at_300_K": 0.63, "coefficient_at_300_K_cm³_per_s": 5.6e-13, "cross_section_cm²": {"150 K": 9.2e-20, "450 K": 6.6e-20}, "its_activation_energy_near_300_K_eV": -0.01}}, "agreement_between_methods": {"the_level_lies": {"in the gap's lower half": "HSE06, DD-r²SCAN, HISS and r²SCAN"}, "the_lower_barrier_on_the_curves_is": {"the hole's": "HSE06, DD-r²SCAN, HISS and r²SCAN"}, "the_electron's_capture_is": {"inverted": "HSE06, DD-r²SCAN, HISS and r²SCAN"}, "the_hole's_capture_is": {"inverted": "HSE06, DD-r²SCAN and HISS", "not inverted": "r²SCAN"}, "range_of_λ_among_the_hybrids_as_percent_of_its_mean": 13}, "atoms_in_HSE06": {"orbital_that_takes_the_carrier": "By Löwdin's projections at x = 0.5 and one k-point, which can make like atoms differ, it has 56% on Tc1 (mostly d), 8% on O2 (mostly p), 8% on O3 (mostly p), 8% on O4 (mostly p) and 8% on O5 (mostly p), and 1% on the half of the atoms that is furthest from the defect.", "bonds_and_near_distances_that_change_most_Å_from_+3_to_+2": ["O2–Ti2 2.158 → 2.045", "Ti1–O3 2.153 → 2.042", "O4–Ti2 2.144 → 2.039", "Ti1–O5 2.146 → 2.042", "O2–Tc1 1.816 → 1.894", "O3–Tc1 1.817 → 1.895"], "columns": "atom | place at x = 0, in Å from the defect's middle | move to x = 1, in Å | moments at x = 0 and 1, in μB | Bader charges likewise", "nearest_atoms": ["Tc1 | 0.00 0.00 0.00 | 0.01 0.00 0.00 | 0.00 0.78 | 2.86 2.67", "O1 | -1.24 -1.24 0.00 | 0.02 0.02 0.00 | 0.00 -0.03 | -0.98 -0.97", "O2 | -0.74 1.00 -1.32 | 0.00 0.01 -0.10 | 0.00 0.05 | -1.03 -1.12", "O3 | -0.74 1.00 1.33 | 0.00 0.01 0.09 | 0.00 0.05 | -1.03 -1.12", "O4 | 1.01 -0.75 -1.33 | 0.01 0.00 -0.09 | 0.00 0.05 | -1.04 -1.12", "O5 | 1.01 -0.75 1.33 | 0.01 0.00 0.09 | 0.00 0.05 | -1.05 -1.12", "O6 | 1.52 1.52 0.00 | -0.01 -0.01 0.00 | 0.00 0.00 | -1.18 -1.19", "Ti1 | 0.12 0.10 3.09 | -0.01 0.00 -0.04 | 0.00 0.01 | 2.43 2.46", "Ti2 | 0.12 0.10 -3.09 | -0.01 0.00 0.04 | 0.00 0.01 | 2.43 2.46"]}, "curves_in_HSE06": {"columns": "x | Q in u½Å | the cell's energy in eV above its own minimum, of Tc_Ti(+3) | of Tc_Ti(+2). Brackets mark a point that the curve leaves out, as one charge's electrons are changing their state there or before it, and a dash one that wasn't obtained.", "points": ["-1.80 | -2.61 | 2.620 | –", "-1.35 | -1.96 | 1.417 | (3.816)", "-0.91 | -1.32 | 0.614 | 2.506", "-0.46 | -0.66 | 0.149 | 1.432", "0.00 | 0.00 | 0.000 | 0.663", "0.25 | 0.36 | 0.042 | 0.370", "0.50 | 0.72 | 0.166 | 0.163", "0.75 | 1.09 | 0.367 | 0.041", "1.00 | 1.45 | 0.641 | 0.000", "1.46 | 2.12 | 1.328 | 0.137", "1.97 | 2.86 | (2.249) | 0.597", "2.50 | 3.62 | (3.066) | 1.399", "3.04 | 4.41 | – | 2.601"]}, "host_crystal": {"primitive_cell_Å": ["0.0000 0.0000 2.9532", "4.5962 0.0000 0.0000", "0.0000 4.5962 0.0000"], "supercell_matrix": [[3, 0, 2], [-3, 2, 0], [-3, 0, 2]], "nearest_image_Å": 12.8, "means_over_directions_in_r²SCAN": {"optical_permittivity": 7.0, "static_permittivity": 562.0, "mean_longitudinal_optical_phonon_meV": 95}, "masses_of_one_band_and_valley_in_HSE06": {"electron": {"density_of_states": 0.89, "harmonic_mean": 0.84}, "hole": {"density_of_states": 2.6, "harmonic_mean": 2.6}}}, "run_times": ["HSE06 relaxation and search for lower electronic states in our DFT code, 3 runs (144 atoms): 38 to 51 s each on one H100.", "HSE06 in our DFT code: both charges' relaxations, the points of both curves, and the searches for lower electronic states (144 atoms): 260 s on one H100.", "HSE06 relaxation of the perfect supercell, and band edges in the primitive cell, in our DFT code (144 atoms): 18 s on one H200.", "HSE06 electron–phonon couplings with the band edges in our DFT code (144 atoms): 118 s on one H100.", "DD-r²SCAN in our DFT code: both charges' relaxations, the points of both curves, and the searches for lower electronic states (144 atoms): 232 s on one H100.", "DD-r²SCAN relaxation of the perfect supercell, and band edges in the primitive cell, in our DFT code (144 atoms): 30 s on one H200.", "HISS in our DFT code: both charges' relaxations, the points of both curves, and the searches for lower electronic states (144 atoms): 269 s on one H100.", "HISS relaxation of the perfect supercell, and band edges in the primitive cell, in our DFT code (144 atoms): 29 s on one H100.", "r²SCAN in our DFT code: both charges' relaxations, the points of both curves, and the searches for lower electronic states (144 atoms): 1,034 s on 32 vCPUs (AMD EPYC 9755).", "r²SCAN relaxation of the perfect supercell, and band edges in the primitive cell, in our DFT code (144 atoms): 14 s on 32 vCPUs (AMD EPYC)."]}